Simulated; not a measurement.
{"material": "amorphous Ta₅₁Te₄₉ oxide", "nominal_atomic_percent": {"O": 69.28, "Ta": 15.67, "Te": 15.05}, "how_its_cells_were_made": "The learned potential PET-MAD-S 1.6 cooled 6 melts of about 102 atoms (starting temperature 3800 to 4400 K) at 84 to 96 K/ps, with its pressure corrected to DFT's, to 45% of their starting temperature, and then to 300 K in a few ps. VASP, in r²SCAN+rVV10 without spin, then relaxed each glass's atoms and volume at 0 K. Springs kept the hot anions from pairing. So fast a quench leaves more disorder than a real glass has, and the composition may really crystallise or unmix.", "cells": 6, "density": {"method": "The volume that VASP's r²SCAN+rVV10 gave after the learned potential's quench.", "known_error": "It was 4% from the measured density (root mean square) in 45 oxide glasses and dense films.", "g_per_cm3": 6.53}, "thermal_conductivity": {"method": "Calculated by the harmonic theory of Allen and Feldman, in r²SCAN+rVV10 without spin, by our plane-wave PAW DFT code. That relaxed each cell's atoms again at its volume, to 0.003 eV/Å, and found its force constants by perturbation theory, at 500 eV and Γ. They were interpolated to 4×4×4 wavevectors, with the long-ranged forces of the Born charges. A mode's diffusivity sums its couplings to the others by the heat flux, and we gave that sum's delta function a Gaussian's standard deviation of 0.97 to 1 meV, which is four spacings of the lower half of the modes. The modes have Bose–Einstein statistics, and the structure is frozen at every temperature. Anharmonicity, the long free paths of sound waves, any electrons' heat and a film's interfaces are left out.", "known_error": "It usually reads low, and it failed its check on films. For about 55 bulk oxide glasses at room temperature, it gave a median 0.8 of the measured value, and 0.65 to 1.1 for eight in ten. About a quarter of those were measured as diffusivities, which we multiplied by our own heat capacities. For 19 oxide and nitride films the median was 0.8 too, but that range was 0.5 to 1.6, and it predicted the changes between one laboratory's films no better than assuming none. In–Zn and In–Ga–Zn oxides read 0.45 to 0.75, and no oxide of Hf or Zr could be checked. Other temperatures are nearly unchecked, and the cold values can be much lower still, as Si₃N₄'s was at 100 K.", "numerical_tests": "In tests on three to fourteen oxide cells each, other k-points, a higher cutoff or HSE06 moved the value at 300 K by under 2%. Twice the atoms moved Al₂O₃'s by 2%, and SiO₂'s by −1 ± 8%. VASP's force constants, with our own sum, agreed within 3% in two cells.", "at_300_k_w_per_m_k": 0.57, "its_standard_error_over_the_cells": 0.01, "by_cell_at_300_k_w_per_m_k": {"1": 0.586, "2": 0.579, "3": 0.606, "4": 0.585, "5": 0.532, "6": 0.531}, "thermal_diffusivity_at_300_k_mm2_per_s": 0.271, "by_temperature_w_per_m_k": {"100 K": 0.31, "150 K": 0.41, "200 K": 0.48, "250 K": 0.532, "300 K": 0.57, "400 K": 0.619, "500 K": 0.648, "600 K": 0.665}}, "minimum_thermal_conductivity": {"method": "Cahill and Pohl's formula, for comparison, with the speeds of sound from Voigt's averages of VASP's r²SCAN+rVV10 elastic constants. For those a learned potential proposed how the ions follow a strain.", "known_error": "For about 75 oxides and nitrides, the value at 300 K was a median 1.0 times the measured one, and 0.7 to 1.6 for eight in ten. Such cells' Young's moduli average about a fifth under the measured ones, so the speeds are probably a tenth low.", "longitudinal_and_transverse_speeds_km_per_s": [3.49, 2.01], "at_300_k_w_per_m_k": 0.66, "at_high_temperature_w_per_m_k": 0.69}, "thermodynamics": {"method": "Our harmonic sums over the same r²SCAN+rVV10 modes of our DFT code, at constant volume.", "known_error": "They weren't checked against measurements. They leave out anharmonicity, expansion, the glass transition and the configurational entropy.", "heat_capacity_j_per_g_k": {"100 K": 0.149, "150 K": 0.212, "200 K": 0.26, "250 K": 0.296, "300 K": 0.322, "400 K": 0.358, "500 K": 0.378, "600 K": 0.391}, "vibrational_entropy_at_300_k_j_per_k_and_mole_of_atoms": 22.0, "zero_point_energy_mev_per_atom": 67.2}, "vibrations": {"method": "Our sums over the same harmonic r²SCAN+rVV10 modes and Allen–Feldman diffusivities of our DFT code, with the cells pooled. A participation ratio is 1 where all atoms share a mode's energy equally.", "known_error": "They weren't checked against measurements. In four cells of various glasses, VASP's wavenumbers agreed within about 5 cm⁻¹ (root mean square). So small a cell describes the lowest band poorly, and overstates a localised mode's participation ratio.", "columns": ["per cent of the modes", "their mean diffusivity in mm²/s", "per cent of the conductivity at 300 K", "their mean participation ratio at Γ", "per cent of the infrared intensity at Γ, by the Born charges of every cell"], "by_wavenumber_per_cm": {"0 to 50": [3.8, 0.556, 10.4, 0.26, 0.3], "50 to 100": [9.6, 0.361, 16.7, 0.28, 1.2], "100 to 150": [9.4, 0.289, 12.8, 0.34, 2.0], "150 to 200": [9.5, 0.253, 11.1, 0.39, 3.8], "200 to 250": [8.7, 0.255, 9.8, 0.39, 5.4], "250 to 300": [7.6, 0.262, 8.5, 0.36, 9.5], "300 to 350": [6.9, 0.275, 7.5, 0.36, 7.8], "350 to 400": [6.6, 0.225, 5.6, 0.29, 6.0], "400 to 450": [6.1, 0.185, 3.9, 0.24, 6.1], "450 to 500": [4.9, 0.144, 2.3, 0.17, 5.0], "500 to 550": [3.6, 0.152, 1.6, 0.14, 6.7], "550 to 600": [2.8, 0.164, 1.3, 0.12, 8.7], "600 to 650": [4.6, 0.221, 2.5, 0.2, 16.0], "650 to 700": [4.5, 0.205, 2.0, 0.2, 10.3], "700 to 750": [2.3, 0.265, 1.2, 0.19, 3.7], "750 to 800": [2.7, 0.284, 1.3, 0.17, 3.0], "800 to 850": [2.0, 0.302, 0.9, 0.18, 2.0], "850 to 900": [2.0, 0.18, 0.5, 0.16, 1.3], "900 to 950": [1.5, 0.102, 0.2, 0.1, 0.7], "950 to 1000": [0.8, 0.033, 0.0, 0.08, 0.3]}}, "dielectric_response": {"method": "Perturbation theory in r²SCAN+rVV10 by our DFT code, on a shifted 2×2×2 mesh, with the ions' part from the harmonic modes at Γ. One soft mode can dominate that part in a cell, so these are medians over every cell.", "known_error": "These weren't themselves checked against measurements. In 356 oxide cells both constants were a median 2% above those of a method in VASP, whose static constant erred by about 25% against measured oxides. That one was 1.6 to 1.8 times too high for five of nine films with much La or Zr, and only 0.4 to 0.6 of the four highest measured constants, those of Nb₂O₅, SrTa₂O₆, LaLuO₃ and a bismuth borate.", "electronic_dielectric_constant": 4.41, "static_dielectric_constant": 22.0, "mean_born_charges_e": {"O": -2.42, "Ta": 6.37, "Te": 4.39}}, "run_times": ["r²SCAN+rVV10 relaxation, perturbation theory with a field and Allen–Feldman sums in our DFT code, 6 runs (101 to 104 atoms): 553 to 888 s each on 16 vCPUs (AMD EPYC)."]}